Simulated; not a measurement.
{"formula": "Mg3V2O8", "space_group": "R-3m", "property": "point defect", "of": {"defect": "Li on Mg's site"}, "method": {"name": "DD-RSH-CAM supercell at one k-point, with the atoms held where r²SCAN left them after a search in PBEsol, and corrected for its size", "program": "VASP 6.6.1, with our DFT code for the band gap and the permittivities, and pydefect 0.10.1 for the correction", "known_error": "Four deep acceptors' levels were 0.4 to 1.2 eV deeper than measured."}, "notes": ["Charges from +1 to −1 were calculated, in a supercell of 78 atoms whose images lie 9.8 Å apart. There, at one mean-value k-point, away from Γ, VASP relaxed nine defect structures with PBEsol, and then, with r²SCAN, the best at each charge that the defect held. A relaxation stops, often at its first step in the second functional, once it is predicted to gain under 4 meV more in the first or 8 meV in the second, and that gain is counted. One that runs out of steps may have up to 50 meV left. The size correction (after Kumagai and Oba) uses a static permittivity of 8.4 to 9.3 by axis.", "VASP then ran DD-RSH-CAM on three of the defect's structures and on the perfect cell, with the atoms held. Those are the states that were stable in r²SCAN or might become so, and the hybrid hasn't tested any other charge. The valence-band top is the perfect cell's highest level, moved by r²SCAN's step from its k-point to the true top, and the gap of 6.9 eV is DD-RSH-CAM's by our DFT code. DD-RSH-CAM's share of exact exchange falls from 100% at short range to 29% at long range, which is the inverse of the crystal's electronic permittivity, and is half way between at 0.3 Å. Where a band edge is made of d levels whose shell isn't full, DD-RSH-CAM's gap can be far too wide: by 1 to 3 eV in the monoxides from MnO to NiO (Liu et al., 2020, J. Phys.: Condens. Matter 32, 015502). In our tests it is 0.7 eV too wide in TiO₂, whose shell is empty, and in LiCoO₂, whose cobalt has no moment, it is 6.5 eV where HSE06 gives 4.2.", "Only the nearest neighbours are listed, so longer bonds may be left out.", "The remaining notes are on the crystal's structure and ground state.", "In our tests on thirteen oxides of pentavalent V, the gap in r²SCAN was from 13% narrower than the measured one to 30% wider, and more often wider."], "caution": "Some of these results are doubtful; see the notes after them.", "values": {"host_band_gap_eV": 6.92, "stable_charges": [0, -1], "further_charges_may_be_stable": true, "transition_levels": [{"charges": "0/-1", "above_valence_band_eV": 2.11, "below_conduction_band_eV": 4.81}]}, "structure": {"cell": {"a": 5.992, "c": 13.728}, "sites": [["Mg", "9d", 0.5, 0, 0.5], ["V", "6c", 0, 0, 0.3759], ["O", "6c", 0, 0, 0.2445], ["O", "18h", 0.154, 0.846, 0.5824]], "relaxed_in": "r²SCAN", "starting_structure": "a calculated one from the Materials Project"}, "ground_state": {"method": "r²SCAN", "program": "our DFT code", "energy_above_hull_meV_per_atom": 19, "magnetic_order": "none"}, "notes_on_the_results": {"notes": ["As the Fermi level rises through the gap, the defect's charge goes from 0 to −1. (0/−1) lies 2.11 eV above the valence-band top and 4.81 eV below the conduction-band bottom. No positive state was found to be stable in the gap (but no starting structure put a second hole into the first one's distortion).", "Counting from the valence-band top, the study from r²SCAN's energies, in HSE06's gap of 5.0 eV, has (0/−1) at 1.02 eV. That puts (0/−1) 3.96 eV below HSE06's conduction-band bottom. That study's energy at a charge of 0 isn't plain r²SCAN's, whose self-interaction tends to spread a carrier. The trapped hole's energy is taken from its orbital, as calculated in the same structure without that carrier.", "At a charge of −1, it has 6 O at 2.03 to 2.21 Å, where Mg had 6 O at 2.03 to 2.13 Å. At a charge of 0, with one unpaired electron and 64% of the atoms' spin on one O, it has 6 O at 1.96 to 2.27 Å, where Mg had 6 O at 2.03 to 2.13 Å.", "At a charge of 0, DD-RSH-CAM leaves a force of 2.4 eV/Å, net of any in the perfect cell, on an atom, so that state might gain up to some tenths of an eV by relaxing. With self-interaction taken out, the study in r²SCAN traps a hole 1.02 eV from the valence-band top, at a charge of 0. Methods can differ by half an eV or more on such a carrier, even on one structure.", "The remaining notes are on the crystal's structure and ground state.", "The crystal lies 19 meV per atom above another structure of this formula, one from the Materials Project in space group Cmce."]}, "run_times": {"this_property": ["Our DFT code, r²SCAN DFPT permittivity and Born charges with their ground state (13 atoms, 4×4×4 k-mesh, further k-points of its own for the field's response): 7 s on 16 vCPUs (AMD EPYC).", "Our DFT code, RPA@r²SCAN dielectric matrix at one q-point with its ground state (13 atoms, 4 k-points, 1,277 empty bands, 150 eV screening cutoff): 10 s on 16 vCPUs (AMD EPYC).", "Our DFT code, DD-RSH-CAM single point (13 atoms, 50 k-points): 21 s on 16 vCPUs (Intel Xeon).", "Our DFT code, DD-RSH-CAM's screened stand-in single point with band energies (13 atoms, 50 k-points, bands at 4 k-points): 37 s on 16 vCPUs (AMD EPYC).", "Our DFT code, r²SCAN single point (13 atoms, 4×4×4 k-mesh): 5 s on 4 vCPUs (AMD EPYC).", "Our DFT code, HSE06 single point with band energies (13 atoms, 50 k-points, bands at 4 k-points): 32 s on 16 vCPUs (AMD EPYC).", "Our DFT code, r²SCAN single point with band energies (13 atoms, 5×5×5 k-mesh, bands at 4 k-points): 6 s on 4 vCPUs (AMD EPYC).", "Our DFT code, r²SCAN DFPT Γ-point phonons, permittivity and Born charges with their ground state (13 atoms, 4×4×4 k-mesh, further k-points of its own for the field's response): 18 s on 16 vCPUs (AMD EPYC).", "pydefect, finite-size charge corrections, 17 runs: 2 to 3 s each on 4 vCPUs (AMD EPYC), summing to 40 s.", "Its runs, timed or not, include those on the perfect crystal, and the semilocal search for the defect's structures."]}}